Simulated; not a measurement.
{"formula": "Rb3OsH7", "space_group": "Fmm2", "property": "effective masses", "method": {"name": "r²SCAN without spin–orbit coupling or phonons, as the bare bands' conductivity masses, averaged over each edge's carriers at 300 K", "program": "The DFT code and BoltzTraP2 26.3.1"}, "notes": ["A carrier's mass is the harmonic mean over directions.", "The distance to the next band is the least at one k-point, among the states within 0.1 eV of the edge.", "Spin–orbit coupling on its heavy atoms can change the masses markedly.", "Coordinates of k are in the reciprocal axes of the conventional cell.", "The remaining notes are on the crystal's structure and ground state.", "The gap in r²SCAN is typically 20 to 30% too narrow, by our tests.", "With spin–orbit coupling a gap in r²SCAN is usually too narrow, so it needn't be nearer the real one than the gap without."], "caution": "Some of these results are doubtful; see the notes after them.", "structure": {"cell": {"a": 8.652, "b": 9.255, "c": 8.478}, "sites": [["Rb", "4a", 0, 0, 0], ["Rb", "8b", 0.25, 0.25, 0.2369], ["Os", "4a", 0, 0, 0.4822], ["H", "4a", 0, 0, 0.6812], ["H", "8c", 0, 0.1871, 0.4825], ["H", "8d", 0.1102, 0, 0.3218], ["H", "8d", 0.1859, 0, 0.5387]], "relaxed_in": "r²SCAN", "starting_structure": "a calculated one from the Alexandria database"}, "values": {"electron_mass_mₑ": 0.91, "electron_masses_by_direction_mₑ": {"along b": 0.42, "along c": 2.0, "along a": 2.6}, "electron_density_of_states_mass_mₑ": 1.2, "effective_density_of_conduction_states_at_300_K_per_cm3": 3.2e+19, "conduction_bottom_at": "zone-boundary point k = (0, 1, 0)", "distance_to_the_next_conduction_band_eV": 0.18, "hole_mass_mₑ": 24, "hole_masses_by_direction_mₑ": {"along b": 14, "along a": 39, "along c": 43}, "hole_density_of_states_mass_mₑ": 30, "effective_density_of_valence_states_at_300_K_per_cm3": 4.1e+21, "valence_top_at": "zone-boundary point k = (0, 0, 1)", "distance_to_the_next_valence_band_eV": 0.0}, "ground_state": {"method": "r²SCAN", "program": "dft", "energy_above_hull_meV_per_atom": 0, "magnetic_order": "none"}, "notes_on_the_results": {"on_the_method": {"known_error": "We have no test on bands as narrow as its holes', whose masses depend strongly on the functional, and whose real carriers often hop as small polarons."}}, "run_times": {"this_property": ["r²SCAN single point with band energies, 3 runs (11 atoms, 4×4×4 k-mesh): from 8 s (bands at 1 k-point) to 22 s (bands at 64 k-points) on 4 vCPUs (Intel Xeon), summing to 46 s.", "r²SCAN single point with band energies, 4 runs (11 atoms, 4×4×4 k-mesh): from 11 s (bands at 251 k-points) to 25 s (bands at 320 k-points) on 16 vCPUs (Intel Xeon), summing to 69 s.", "BoltzTraP2, band interpolation and Boltzmann transport (11 atoms, 4 bands, 641 irreducible k-points): 23 s on 4 vCPUs (AMD EPYC).", "Together these used 23 vCPU-minutes."]}}